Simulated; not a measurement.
{"formula": "Ti3RhPdIn3", "space_group": "P-6", "property": "electric field gradients and quadrupole couplings", "method": {"name": "r²SCAN", "program": "our DFT code", "known_error": "In our tests on 74 crystals, 83 quadrupole couplings of various elements lay typically 10% from the measured ones, and within 25% four times in five, though small ones can be far off."}, "notes": ["The gradients are for atoms at rest. Vzz is the tensor's principal value of largest size. A coupling is the size of eQVzz/h, for the isotope's tabulated quadrupole moment Q (Stone, IAEA, INDC(NDS)-0833, 2021).", "Spin–orbit coupling is left out, which can move the gradients at and beside In. In our tests it moved some heavy elements' by next to nothing, and Bi's in Bi₂Se₃ by over half.", "The gradient at Pd is what is left of large parts that cancel. In our repeats of gradients over 0.3 × 10²¹ V/m² that passed our other checks, our DFT code's and VASP's sizes differed by over a quarter at 3 of 36 sites of Pd and 12 of 55 of Pt."], "caution": "Some of these results are doubtful; see the notes after them.", "values": {"sites": {"Ti": {"Vzz_1e21_V_per_m2": 2.92, "asymmetry": 0.12, "isotope": "49Ti", "quadrupole_coupling_size_MHz": 17.4, "highest_NQR_line_MHz": 3.73}, "Rh": {"Vzz_1e21_V_per_m2": 6.86, "asymmetry": 0.0}, "Pd": {"Vzz_1e21_V_per_m2": 3.19, "asymmetry": 0.0, "isotope": "105Pd", "quadrupole_coupling_size_MHz": 50.9, "highest_NQR_line_MHz": 15.3}, "In": {"Vzz_1e21_V_per_m2": -8.94, "asymmetry": 0.39, "Vzz_axis": "at right angles to c", "isotope": "115In", "quadrupole_coupling_size_MHz": 167, "highest_NQR_line_MHz": 27.5}}}, "structure": {"cell": {"a": 7.287, "c": 3.115}, "sites": [["Ti", "3j", 0.0727, 0.3172, 0], ["Rh", "1b", 0, 0, 0.5], ["Pd", "1d", "1/3", "2/3", 0.5], ["In", "3k", 0.4321, 0.3405, 0.5]], "relaxed_in": "r²SCAN", "starting_structure": "a calculated one from the Open Quantum Materials Database"}, "ground_state": {"method": "r²SCAN", "program": "our DFT code", "energy_above_hull_meV_per_atom": 11, "magnetic_order": "none"}, "notes_on_the_results": {"notes": ["By Löwdin's projections, In's p orbital along the axis of Vzz holds 0.95 electrons, and the two across it 0.76 each on average. These counts move charge from anions to cations, so they compare only between sites with like neighbours, and to about 0.03 electron. In our tests an imbalance of under 0.2 electron followed the gradient poorly.", "At Ti, Rh and Pd, a coarser mesh of k-points may change the gradient by up to a quarter, or by 0.04 × 10²¹ V/m² where it is small."]}, "run_times": {"this_property": ["Our DFT code, r²SCAN single point with electric field gradients, 2 runs (8 atoms): 13 s (1,500 k-points) and 24 s (3,146 k-points) on 16 vCPUs (AMD EPYC).", "Our DFT code, r²SCAN single point (8 atoms, 784 k-points): 39 s on 4 vCPUs (AMD EPYC).", "Together these used 12 vCPU-minutes."]}}